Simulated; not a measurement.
{"formula": "K2DyPuO6", "space_group": "Fm-3m", "property": "band gap", "method": {"name": "HSE06, without phonons or spin–orbit coupling", "program": "our DFT code", "known_error": "We have no test on such magnets, and in our tests on four magnetic dioxides of actinides HSE06 missed the measured gap by 0.3 eV on average."}, "notes": ["Whether the gap is direct is judged in the zone of the magnetic cell, which is twice as large as the crystal's primitive cell and folds its bands.", "Real 4f levels can lie within the gap, and absorb light below it.", "Spin–orbit coupling, which is left out, splits a partly filled f shell, and may change this gap markedly.", "The remaining notes are on the crystal's structure and ground state.", "Dy is calculated as trivalent, with its 4f electrons held in the core, so their moment and levels are left out. Its PAW file is pslibrary's, regenerated with an added f projector that was set by agreement with VASP.", "A partly filled 5f shell has several states in r²SCAN, and a calculation can end in one that is up to 0.1 eV per atom above the lowest, with another gap and another ranking of the magnetic orders.", "r²SCAN puts the filled 5f levels of plutonium too high and the empty ones too low, so the real gap may be much wider than r²SCAN's, as it was by 1.5 to 2 eV in our tests of three dioxides.", "The ground state's values with spin–orbit coupling are our DFT code's without it, plus the changes that VASP finds in r²SCAN, since our DFT code can't add it with our PAW files that hold 4f electrons in the core.", "r²SCAN can choose the wrong magnetic order, or give one to a crystal that really has none."], "caution": "The crystal's structure or ground state is in some doubt; see the notes after the results.", "structure": {"cell": {"a": 8.484}, "sites": [["K", "8c", 0.25, 0.25, 0.25], ["Dy", "4a", 0, 0, 0], ["Pu", "4b", 0.5, 0.5, 0.5], ["O", "24e", 0.2641, 0, 0]], "relaxed_in": "r²SCAN", "starting_structure": "a calculated one from the Alexandria database"}, "values": {"band_gap_eV": 3.17, "gap_type": "indirect, but nearly direct", "least_direct_gap_eV": 3.2, "band_gap_with_spin_orbit_eV": null}, "ground_state": {"method": "r²SCAN", "program": "our DFT code", "energy_above_hull_meV_per_atom": 0, "band_gap_eV": 2.12, "band_gap_with_spin_orbit_eV": 1.62, "magnetic_order_without_4f_moments": "antiferromagnetic"}, "notes_on_the_results": {"notes": ["HSE06 with spin–orbit coupling isn't set up here for magnets. The change that the coupling makes in VASP's r²SCAN would leave a gap of 2.67 eV, but what it does to this partly filled shell there needn't hold in HSE06.", "The remaining notes are on the crystal's structure and ground state.", "The ground state's moments on plutonium are the spins alone, without the orbital moments that spin–orbit coupling brings. The real moments on plutonium, and their order, may be quite different, or they may vanish.", "The ground state's band edges weren't searched for again with spin–orbit coupling, so its gap with that may be too wide."]}, "run_times": {"this_property": ["Our DFT code, HSE06 single point with band energies, 2 runs (20 atoms, 36 k-points, bands at 6 k-points, spin-polarised): 6.7 to 7.6 min each on 16 vCPUs (Intel Xeon).", "Our DFT code, PBEsol+U single point, 2 runs (20 atoms, 16 k-points, spin-polarised): 14 to 21 s each on 4 vCPUs (Intel Xeon).", "Our DFT code, PBEsol+U search for the lowest filling of the orbitals (20 atoms, 16 k-points, spin-polarised, light settings): 52 s on 4 vCPUs (Intel Xeon).", "Together these used 3.9 vCPU-hours."]}}